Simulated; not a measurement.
{"formula": "SrCN2", "space_group": "Pnma", "property": "point defect", "of": {"defect": "Ba on Sr's site"}, "method": {"name": "DD-RSH-CAM supercell at one k-point, with the atoms held where r²SCAN left them after a search in PBEsol, and corrected for its size", "program": "VASP 6.6.1, with our DFT code for the band gap and the permittivities, and pydefect 0.10.1 for the correction"}, "notes": ["Charges from +2 to −2 were calculated, in a supercell of 64 atoms whose images lie 9.6 Å apart. There, at one mean-value k-point, away from Γ, VASP relaxed 15 defect structures with PBEsol, and then, with r²SCAN, the best at each charge that the defect held. A relaxation stops, often at its first step in the second functional, once it is predicted to gain under 4 meV more in the first or 8 meV in the second, and that gain is counted. One that runs out of steps may have up to 50 meV left. The size correction (after Kumagai and Oba) uses a static permittivity of 6.3 to 8.7 by axis.", "VASP then ran DD-RSH-CAM on four of the defect's structures and on the perfect cell, with the atoms held. Those are the states that were stable in r²SCAN or might become so, and the hybrid hasn't tested any other charge. The valence-band top is the perfect cell's highest level, moved by r²SCAN's step from its k-point to the true top, and the gap of 6.4 eV is DD-RSH-CAM's by our DFT code. DD-RSH-CAM's share of exact exchange falls from 100% at short range to 33% at long range, which is the inverse of the crystal's electronic permittivity, and is half way between at 0.4 Å.", "An electron that might trap itself beside it wasn't sought. This Ba has its usual valence at a charge of 0, so at −2 the last electrons may be trapped on the host's atoms beside it. Only the nearest neighbours are listed, so longer bonds may be left out.", "The remaining notes are on the crystal's structure and ground state.", "The gap in r²SCAN is typically 20 to 30% too narrow, by our tests."], "caution": "Some of these results are doubtful; see the notes after them.", "values": {"host_band_gap_eV": 6.4, "stable_charges": null, "transition_levels": [{"charges": "+1/0", "above_valence_band_eV": null, "below_conduction_band_eV": null}, {"charges": "0/-2", "above_valence_band_eV": 6.09, "below_conduction_band_eV": 0.31}]}, "structure": {"cell": {"a": 12.448, "b": 3.966, "c": 5.401}, "sites": [["Sr", "4c", 0.1308, 0.25, 0.1131], ["C", "4c", 0.377, 0.25, 0.1143], ["N", "4c", 0.3274, 0.25, 0.9168], ["N", "4c", 0.4234, 0.25, 0.3151]], "relaxed_in": "r²SCAN", "starting_structure": "a calculated one from the Materials Project"}, "ground_state": {"method": "r²SCAN", "program": "our DFT code", "energy_above_hull_meV_per_atom": 0, "magnetic_order": "none"}, "notes_on_the_results": {"notes": ["The study in r²SCAN has these doubts. A hole traps itself beside it by 0.46 eV, and in the perfect crystal by 0.43 eV, so the defect hardly binds it, and the energy and levels at a charge of +1 aren't counted. The hybrid ran only on its structures, so a level beside a charge of +1 isn't settled here either.", "As the Fermi level rises through the gap, the defect's charge seems to go from +1 to 0, then −2. (+1/0) isn't settled, and came out 0.80 eV above the valence-band top and 5.60 eV below the conduction-band bottom. (0/−2) lies 6.09 eV above the valence-band top and 0.31 eV below the conduction-band bottom. It takes more than one electron at once (negative U), and there the charge −1 lies 0.38 eV higher.", "Counting from the valence-band top, the study from r²SCAN's energies, in HSE06's gap of 4.8 eV, has (+1/0) at 0.46 eV; (0/−2) at 4.80 eV. That puts (+1/0) 4.38 eV and (0/−2) 0.04 eV below HSE06's conduction-band bottom. That study's energy at a charge of +1 isn't plain r²SCAN's, whose self-interaction tends to spread a carrier. The trapped hole's energy is taken from its orbital, as calculated in the same structure without that carrier. Not all of that study's levels are settled.", "At a charge of 0, it has 6 N at 2.77 to 2.83 Å and 1 C at 3.10 Å, where Sr had 6 N at 2.61 to 2.67 Å and 1 C at 3.06 Å. At a charge of +1, with one unpaired electron and 76% of the atoms' spin on two N, it has 6 N at 2.76 to 2.90 Å and 1 C at 2.96 Å, where Sr had 6 N at 2.61 to 2.67 Å and 1 C at 3.06 Å. At a charge of −2, it has 6 N at 2.76 to 3.19 Å and 3 C at 2.89 to 3.26 Å, where Sr had 6 N at 2.61 to 2.67 Å and 3 C at 3.06 to 3.36 Å (of which 1 C is now 3.51 Å away), and lies 0.6 Å off the site.", "At a charge of −2, DD-RSH-CAM leaves a force of 1.0 eV/Å, net of any in the perfect cell, on an atom, so that state might gain up to some tenths of an eV by relaxing. With self-interaction taken out, the study in r²SCAN traps a hole 0.46 eV from the valence-band top, at a charge of +1. Methods can differ by half an eV or more on such a carrier, even on one structure.", "In the study in r²SCAN, the last electron at a charge of −2 is bound hardly more deeply, if at all, than one that traps itself in the perfect crystal, which gains 0.48 eV with its self-interaction avoided. So it may belong or pass to the host, and that charge may not be stable."], "on_the_method": {"known_error": "This sort of defect wasn't checked systematically, but donors' levels deeper than 0.1 eV were 0.4 eV from measured ones on average, and anion vacancies' 0.2 eV."}}, "run_times": {"this_property": ["Our DFT code, r²SCAN DFPT permittivity and Born charges with their ground state (16 atoms, 40 k-points, further k-points of its own for the field's response): 11 s on 16 vCPUs (AMD EPYC).", "Our DFT code, RPA@r²SCAN dielectric matrix at one q-point with its ground state (16 atoms, 4 k-points, 1,112 empty bands, 150 eV screening cutoff): 50 s on 16 vCPUs (Intel Xeon).", "Our DFT code, DD-RSH-CAM single point (16 atoms, 30 k-points): 90 s on 16 vCPUs (Intel Xeon).", "Our DFT code, DD-RSH-CAM's screened stand-in single point with band energies (16 atoms, 30 k-points, bands at 4 k-points): 71 s on 16 vCPUs (Intel Xeon).", "Our DFT code, r²SCAN single point (16 atoms, 40 k-points): 4 s on 4 vCPUs (Intel Xeon 6975P-C).", "Our DFT code, HSE06 single point with band energies (16 atoms, 30 k-points, bands at 4 k-points): 36 s on 16 vCPUs (AMD EPYC).", "Our DFT code, r²SCAN single point with band energies (16 atoms, 72 k-points, bands at 4 k-points): 8 s on 4 vCPUs (AMD EPYC 9R45).", "Our DFT code, r²SCAN DFPT Γ-point phonons, permittivity and Born charges with their ground state (16 atoms, 40 k-points, further k-points of its own for the field's response): 26 s on 16 vCPUs (AMD EPYC).", "pydefect, finite-size charge corrections, 23 runs: 2 to 7 s each on 4 vCPUs (AMD EPYC), summing to 77 s.", "Its runs, timed or not, include those on the perfect crystal, and the semilocal search for the defect's structures."]}}